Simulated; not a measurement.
{"formula": "Mg2Ru5GeSi2", "space_group": "P4/mbm", "property": "band gap", "method": {"name": "HSE06, without phonons or spin–orbit coupling", "program": "dft", "known_error": "In our tests HSE06 closed several narrow gaps, of up to 0.3 eV, and an optical one of 0.75 eV. A zero can also be false where the real crystal has a lower symmetry."}, "notes": ["An atomic sphere holds only a third to three quarters of a 4d or 5d ion's spin."], "caution": "The crystal's structure or ground state is in some doubt; see the notes after the results.", "structure": {"cell": {"a": 9.664, "c": 3.099}, "sites": [["Mg", "4g", 0.1689, 0.6689, 0], ["Ru", "2c", 0, 0.5, 0.5], ["Ru", "8j", 0.0732, 0.1957, 0.5], ["Ge", "2a", 0, 0, 0], ["Si", "4g", 0.3695, 0.8695, 0]], "relaxed_in": "r²SCAN", "starting_structure": "a calculated one from the Alexandria database"}, "values": {"band_gap_eV": 0.0, "sizes_of_the_largest_moments_within_atomic_spheres_μB": {"Ru": 0.29}}, "ground_state": {"method": "r²SCAN", "program": "dft", "energy_above_hull_meV_per_atom": 53, "band_gap_eV": 0.0, "magnetic_order": "antiferromagnetic", "kind_of_order_is_decided_in_this_method": false}, "notes_on_the_results": {"notes": ["The remaining notes are on the crystal's structure and ground state.", "The magnetic order is undecided, since the lowest states are too close to rank with confidence. DFT often gives a metal weak moments that the real one lacks, so this one's may not be real."]}, "run_times": {"this_property": ["HSE06 single point with band energies (40 atoms, 16 k-points, bands at 9 k-points, spin-polarised): 2.7 min on 32 vCPUs (Intel Xeon)."]}}